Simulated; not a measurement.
{"formula": "FeCO3", "space_group": "R-3c", "property": "the elastic constants, and the bulk, shear and Young's moduli", "method": {"name": "small strains, starting from the crystal as relaxed in LDA", "program": "our DFT code", "run_in": "LDA", "as_run": ["Our DFT code strained the relaxed crystal, in LDA."], "by_quantity": ["bulk modulus: LDA, Hill's mean"], "in_general": "The cell is strained slightly along each independent direction, its atoms are relaxed, and the elastic constants are read from the stresses, in the ground state's own method and magnetic order. The moduli are Hill's means for a dense polycrystal at 0 K. They say how a perfect crystal gives at first, and nothing of when it yields or breaks. Our DFT code, VASP or ABINIT gives the forces and stresses, and our own scripts fit the constants to them. Outside our DFT code they also relax the atoms, and they correct VASP's stress for its cutoff.", "caveats": ["The ground state's runs didn't search the filling of the open d or f shell, so a state of lower energy, perhaps with a gap, may have been missed."]}, "notes": ["Our DFT code strained the relaxed crystal, in LDA."], "values": {"bulk_modulus_in_GPa": 138, "shear_modulus_in_GPa": 56, "Young's_modulus_in_GPa": 147}, "structure": {"cell": {"a": 4.621, "c": 14.424}, "sites": [["Fe", "6b", 0, 0, 0], ["C", "6a", 0, 0, 0.25], ["O", "18e", 0.2777, 0, 0.25]], "relaxed_in": "LDA", "starting_structure": "a measured one from the Crystallography Open Database"}, "notes_on_the_results": {"notes": ["Elastic constants in GPa (atoms relaxed under strains of about 2%, x along a and y in the plane of a and b, averaged over magnetic domains): C₁₁ = 266, C₁₂ = 123, C₁₃ = 93.6, C₃₃ = 155, C₄₄ = 54.9, C₁₄ = 27.5.", "A polycrystal, by Hill's mean: bulk modulus 138 GPa, shear modulus 55.7 GPa, Young's modulus 147 GPa, Poisson's ratio 0.32."]}, "run_times": {"this_calculation": ["Our DFT code, LDA relaxation in a fixed cell for the elastic constants, 9 runs (20 atoms, 960 k-points, spin-polarised): from 68 s (3 steps) to 6.6 min (7 steps) on 16 vCPUs, summing to 35 min."]}}